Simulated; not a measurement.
{"film": "amorphous InGaZnO₄ (cooled at 270 K/ps)", "defect": "one H in an oxygen vacancy", "method": "Plane-wave PAW DFT in VASP 6.6.1, with the potentials In_d, Ga_d_GW, Zn, O and H, at 450 eV, in a periodic amorphous cell of about 72 metal atoms, made self-consistent at the one k-point (¼, ¼, ¼). Each run begins with a rough one in PBEsol, which in a charged cell gives a BRMIX warning, as it starts from neutral atoms. Every run is a single point at a structure that r²SCAN relaxed in our DFT code, in a cell that a learned potential had quenched. A defect's structure is a minimum from a search about one site. It needn't be the lowest there, nor its charge the stable one. The cell has one defect for about 100 O, and a uniform background cancels any charge. Its O are matched to the perfect film's by the least movement, which also names any vacant site, and a distance from the defect is from the nearest of that site and its H. r²SCAN and LAK are meta-GGAs, and HSE06 is a screened hybrid. A quadrupole coupling, as NMR sees it, is C_Q = eQV_zz/h, where V_zz is the largest principal value in size of the electric field gradient at the nucleus, with the atoms at rest and no spin. η is that tensor's asymmetry, from 0 to 1, and near 1 the sign of C_Q means little. Q is 2.85783 for ²H, −25.58 for ¹⁷O, 772 for ¹¹⁵In, 107 for ⁷¹Ga and 122 for ⁶⁷Zn, in mb (Pyykkö, Mol. Phys. 116, 1328, 2018), the last good to 8%. The cores are frozen, so their polarisation is left out. The atoms described are any H, any hydroxyl's O, the nearest metal to any H on metal and, where electrons are trapped, the nearby metal or pair of metals whose spheres gain most s electrons in r²SCAN. Beside an H, those must also match the metals that hold the electrons in our DFT code. If that leaves no O or no metal, the most changed one is added, which is that within 4 Å whose 1s level the defect moves most, up or down. In, Ga and Zn count as bonded to O within 2.65, 2.35 and 2.5 Å, and to H within 2.45, 2.2 and 2.25, and H to O within 1.3.", "film's_making": "The film is modelled by 8 cubic, periodic and stoichiometric cells of 168 atoms, with no surface and no hydrogen of their own. A learned potential cooled each from a melt, at 270 K/ps from 1,900 to 700 K, at no pressure. r²SCAN relaxed the cells to zero pressure, though a cube keeps a shear stress of about 1 GPa, and aged them: it put a vacancy (neutral, and +2) or a proton at each O, or a hydride beside each metal atom, relaxed, undid that and relaxed again, and kept any form that was over 0.04 eV lower with no O–O or metal–metal bond. A wider search can still find lower ones. A sputtered or ALD film isn't made so, and its structure may differ.", "known_errors": "Against PySCF's r²SCAN with all electrons in 11 small molecules, the gradients at In, Ga and Zn were on average 10 to 12% too small with the usual potentials, and 2 to 4% with semicore ones, which free the next s and p shells. With either they were about 4% too small at O, and 3% too large at H. In four cells of amorphous InGaZnO₄, semicore potentials raised In's by 10%, Ga's by 9% and Zn's by 4%. No value here is corrected for that. In five defects' cells with the usual potentials, a cutoff of 600 eV or four k-points moved an element's in r²SCAN by under 1% on average. No larger cell was tried, and no second code has repeated a film.", "lab_check": "Against seven measured couplings of Zn, Ga and O in crystalline oxides and hydroxides, r²SCAN's median miss was 20%, which misses our bar of 15%, LAK's 20% and HSE06's 18%. r²SCAN's were 20 to 26% too small at three Ga, 43% at the one Zn, and up to 17% too large at three O. With semicore potentials, which we tried afterwards, its median miss was 18%. We found none at In or H, or in a film.", "series": "Quadrupole couplings: single H atoms in oxygen vacancies in amorphous InGaZnO₄ (cooled at 270 K/ps)", "cell": {"name": "cell 8, site 156", "atoms_with_no_defect": "In24 Ga24 Zn24 O96", "side_Å": 12.96, "film's_density_g/cm³": 5.75}, "charge": "−1", "hydrogen_is": "H on metal", "metals_about_the_vacant_site_in_the_perfect_film": "In2Zn2", "atoms_within_4_Å_of_the_defect_or_described_below,_by_their_numbers_in_this_cell,_xyz_in_Å": "the vacant site: 0.25 -0.08 -0.46; H 167: 0.00 0.00 0.00; Zn 67: 0.57 -1.31 0.91; Zn 55: -1.37 -0.05 -1.03; In 6: 0.39 1.80 1.44; O 130: -0.47 -0.96 -2.64; O 139: -1.41 2.12 0.34; O 103: 2.76 -0.22 -1.19; In 16: 1.44 -1.78 -2.11; O 73: 0.63 -2.73 -0.43; O 140: 2.24 -0.65 1.56; O 119: -2.76 -0.54 0.38; O 127: -1.14 0.65 2.67; Ga 24: -2.50 1.00 1.40; O 165: -0.85 -2.15 2.04; Ga 35: 3.31 0.44 0.46; O 111: 0.53 1.88 -3.02; O 145: -2.28 0.88 -2.50; Ga 41: -0.76 0.72 -3.74; Zn 50: -2.67 -2.60 0.91; Ga 36: -1.37 -1.08 3.52", "about_this_form": ["A wider search in r²SCAN has since found a lower form at this site and charge.", "Its H is bonded as at charge +1, and metals nearby trap the two further electrons. Except in Ga-rich films with no In, such forms nearly always lie over their site's form at +1 in HSE06, even with the Fermi level at the conduction edge.", "The film doesn't go back once this defect is undone, so its changes include a lasting rearrangement."], "nuclei": [{"nucleus": "²H of atom 167", "is": "an H on metal", "neighbours_(and_how_many_O_each_metal_has)": "Zn at 1.69 Å (3 O), Zn at 1.72 Å (3 O), In at 2.34 Å (2 O); nearest O at 2.57 and 2.81 Å", "C_Q_MHz": {"r²SCAN": 0.05, "LAK": 0.051, "HSE06": 0.053}, "η": {"r²SCAN": 0.6, "LAK": 0.61, "HSE06": 0.61}}, {"nucleus": "¹⁷O of atom 127", "is": "the most changed O within 4 Å", "neighbours_(and_how_many_O_each_metal_has)": "Ga at 1.90 Å (4 O), Ga at 1.95 Å (4 O), Zn at 2.09 Å (4 O), In at 2.27 Å (2 O)", "from_the_defect_Å": 2.98, "in_the_perfect_film": "Ga at 1.84 Å (4 O), Ga at 1.88 Å (4 O), Zn at 1.99 Å (4 O)", "moved_from_there_Å": 0.18, "in_the_perfect_film_in_r²SCAN": {"C_Q_MHz": 4.35, "η": 0.79}, "C_Q_MHz": {"r²SCAN": 2.79, "LAK": 2.69, "HSE06": 2.88}, "η": {"r²SCAN": 0.36, "LAK": 0.42, "HSE06": 0.35}}, {"nucleus": "⁶⁷Zn of atom 67", "is": "the nearest metal to an H on metal", "neighbours": "O at 1.91, 1.95 and 2.00 Å; H at 1.69 Å; nearest metal Zn at 3.02 Å", "from_the_defect_Å": 1.69, "in_the_perfect_film": "O at 1.89, 1.93, 1.95 and 2.03 Å; nearest metal In at 3.04 Å", "moved_from_there_Å": 0.19, "in_the_perfect_film_in_r²SCAN": {"C_Q_MHz": 19.1, "η": 0.35}, "C_Q_MHz": {"r²SCAN": -16.8, "LAK": -16.8, "HSE06": -17.4}, "η": {"r²SCAN": 0.34, "LAK": 0.3, "HSE06": 0.27}}, {"nucleus": "¹¹⁵In of atom 6", "is": "a metal with a share of the trapped electrons", "neighbours": "O at 2.13 and 2.27 Å; H at 2.34 Å; nearest metal Zn at 2.58 Å", "from_the_defect_Å": 2.34, "in_the_perfect_film": "O at 2.05, 2.09, 2.14, 2.14 and 2.41 Å; nearest metal Ga at 3.08 Å", "moved_from_there_Å": 2.41, "s_electrons_gained_in_r²SCAN": 0.35, "in_the_perfect_film_in_r²SCAN": {"C_Q_MHz": -230, "η": 0.89}, "C_Q_MHz": {"r²SCAN": -566, "LAK": -573, "HSE06": -585}, "η": {"r²SCAN": 0.39, "LAK": 0.38, "HSE06": 0.39}}], "other_atoms_within_4_Å": {"columns": "the atom (and its neighbours), its distance from the defect in Å, C_Q in MHz in the perfect film in r²SCAN, the same here in r²SCAN, LAK and HSE06, and η here in r²SCAN", "rows": ["Zn 55 (3 O and 1 H, was 4 O) 1.72 33.7 28.2 28.8 28.6 0.42", "O 130 (In2GaZn) 2.46 2.42 2.69 2.48 2.87 0.29", "O 139 (InGaZn) 2.57 5.24 -3.35 -3.20 -3.42 0.82", "O 103 (InGa2) 2.61 -3.80 4.70 4.31 4.96 0.22", "In 16 (5 O, was 6 O) 2.65 -219 339 336 355 0.59", "O 73 (InGaZn) 2.67 2.38 2.65 2.39 2.82 0.61", "O 140 (Ga2Zn) 2.80 4.61 4.73 4.42 4.85 0.19", "O 119 (GaZn3) 2.84 -2.91 3.05 2.92 3.16 0.94", "Ga 24 (4 O) 3.03 -10.5 14.5 14.5 15.0 0.84", "O 165 (Ga2Zn2) 3.09 -2.09 -2.54 -2.43 -2.64 0.53", "Ga 35 (4 O) 3.23 -19.2 26.2 26.3 27.0 0.34", "O 111 (GaZn2, was InGaZn) 3.23 4.96 4.31 4.06 4.40 0.76", "O 145 (In2GaZn) 3.39 -2.57 -2.10 -1.96 -2.20 0.41", "Ga 41 (6 O) 3.53 -7.2 4.2 4.2 -4.1 0.95", "Zn 50 (5 O) 3.84 -18.9 18.8 19.2 18.9 0.48", "Ga 36 (4 O) 3.93 -17.5 -23.6 -23.7 -24.6 0.73"]}, "run_times": ["r²SCAN ground state, with core levels and field gradients, in VASP, 2 runs (168 atoms): 745 to 765 s each on 16 vCPUs (Intel Xeon).", "LAK ground state, with core levels and field gradients, in VASP (168 atoms): 577 s on 16 vCPUs (Intel Xeon).", "HSE06 ground state, with core levels and field gradients, in VASP (168 atoms): 2,770 s on 16 vCPUs (AMD EPYC)."]}